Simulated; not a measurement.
{"title": "Mg(C₅H₅)₂(g) → MgC₅H₅* + C₅H₅*, at two bonded surface atoms (bare Ga and bare N) on GaN(10-10)", "sort": "dissociative adsorption", "process": "epitaxy on GaN from the vapour, or its doping, pretreatment or contamination", "equation": "Mg(C₅H₅)₂(g) → MgC₅H₅* + C₅H₅*", "surface": "GaN(10-10): the unreconstructed m-plane. It is clean. The site is two bonded surface atoms (Ga and N), which are bare. In the equation, * marks a group on the surface.", "molecules": ["magnesocene"], "series": [{"series": "dissociative adsorption, as the reaction changes (crystal: GaN; face: (10-10); cover of the other sites: none; at two bonded surface atoms (bare Ga and bare N))", "what_changes": "the reaction", "here": "Mg(C₅H₅)₂(g) → MgC₅H₅* + C₅H₅*"}, {"series": "dissociative adsorption, as the crystal changes (reaction: Mg(C₅H₅)₂(g) → MgC₅H₅* + C₅H₅*; face: (10-10); cover of the other sites: none; site: two bonded surface atoms)", "what_changes": "the crystal", "here": "GaN, at two bonded surface atoms (bare Ga and bare N)"}, {"series": "dissociative adsorption, as the face changes (reaction: Mg(C₅H₅)₂(g) → MgC₅H₅* + C₅H₅*; crystal: GaN; cover of the other sites: none; at two bonded surface atoms (bare Ga and bare N))", "what_changes": "the face", "here": "(10-10)"}, {"series": "dissociative adsorption, as the site changes (reaction: Mg(C₅H₅)₂(g) → MgC₅H₅* + C₅H₅*; crystal: GaN; face: (10-10); cover of the other sites: none)", "what_changes": "the site", "here": "at two bonded surface atoms (bare Ga and bare N)"}], "method": {"slab": "The slab has 6 atomic layers, and was built at the bulk's r²SCAN+rVV10 lattice constants. Its lowest two layers are held, as is the underside's ending of H. The top's reconstruction and cover were chosen, and weren't tested against others. For this record DFT relaxed all but the 48 held atoms of the slab's 112 (Ga₄₈N₄₈H₁₆), in a periodic cell of 12.71 by 10.35 Å at 90° (1.32 nm²) that is 25 Å high.", "dft": "Plane-wave PAW DFT in our DFT code, with a cutoff of 510 eV (around which the plane waves fade out), a 2×2 mesh of k-points shifted from Γ by 0.5 and 0.5 of a step, Gaussian smearing of 0.02 eV and a dipole correction. Each gas is one molecule in a box, at the same cutoff. Structures were converged on r²SCAN+rVV10's own forces, to 0.03 eV/Å unless a doubt says otherwise, by our optimiser, in which a learned potential only chooses the next point. Each energy is then a single point with a search for lower electronic states, magnetic ones included. The values in HSE06-D3(BJ), rev-vdW-DF2, RPBE and ωB97M-V are such single points on r²SCAN+rVV10's structures, and not those methods' own minima or saddles. RPBE has no dispersion term, so can put a state that dispersion binds, as it does a large adsorbed molecule, far too high.", "search": "Paths were searched with the potential PET-MAD (PET-MAD-S 1.6, learned from r²SCAN without spin), with D3(BJ) added. From 2 choices of reacting atoms it relaxed 155 poses with the bonds half made, tried to climb from 28 of them to saddles, and drove the bonds from 26 other starts, and found 24 paths, repeats included. The choices were of these sorts: MgC₅H₅ goes to the Ga atom and C₅H₅ to the N atom; MgC₅H₅ goes to the N atom and C₅H₅ to the Ga atom. 3 of the lowest paths were then tried in DFT. The record gives one that runs downhill from the gas if there is one, and otherwise the lowest, preferring those without side reactions. A lower path, or another reaction altogether, may exist. Any barrier between the gas and the path's start wasn't searched for in DFT.", "warnings": "The optimiser's points go through the program's interface for dynamics, which can warn of a trajectory's energy whenever the search jumps to an unrelated structure. A real change of electronic state at a given structure shows against its single point, and is then listed as a doubt."}, "known_errors": ["This sort of step missed our check against measurements. Against 3 measured activation energies of hydrides' and HCl's sticking on Si(001) and Ge(001), with zero-point terms added and the lowest of our mechanisms for each, r²SCAN+rVV10 was off by 0.33 eV on average (98% of their mean size), and too low in each. On the same structures the error was 0.26 eV (77%) in HSE06-D3(BJ), 0.21 eV (62%) in rev-vdW-DF2, 0.19 eV (57%) in RPBE. An apparent activation energy of sticking is only a rough measure of the saddle's energy from the gas.", "In 94 random steps of this kind, a second search with two to four times the tries found a path more than 0.1 eV lower, or one with no barrier, in 6, where barriers averaged 1.0 eV. Six slower ones hadn't ended, and neither search can find a mechanism that wasn't among its routes.", "On our structures, mostly of non-metals, VASP's single points repeated 133 of r²SCAN+rVV10's barriers to 0.008 eV on average (1% of their mean size), and 159 reaction energies to 0.012 eV (1%). A finer k-mesh moved such values by under 0.01 eV on average (under 1%), and by 0.17 eV at most.", "Energies are electronic ones, extrapolated to no smearing, with no zero-point, thermal or entropy terms and no spin–orbit coupling. They hold for this slab and coverage, and the slab's size wasn't varied for this case."], "doubts": ["Some of these results are doubtful; see the notes after them."], "reacting_bonds": {"site_and_mechanism": "MgC₅H₅ goes to the N atom and C₅H₅ to the Ga atom", "bonds_to_form": ["Mg113–N6", "C114–Ga2"], "bonds_to_break": ["Mg113–C114", "Mg113–C115", "Mg113–C116", "Mg113–C117", "Mg113–C118"]}, "outcome": "No saddle was found, and the barrier is unknown. The atoms were dragged into the product's bonding, and fell out of it when they were let go.", "values": [{"quantity": "barrier", "definition": "No saddle was found, in r²SCAN+rVV10. The other methods didn't test that.", "eV": null}, {"quantity": "reaction energy to the lowest product found", "definition": "The same equation's energy, to the lowest product of a separate search over sites and conformers, which was built by rule and relaxed by DFT. No path to that product was calculated. This case's series take this value. Its route or site, before it relaxed: MgC₅H₅ goes to the N atom and C₅H₅ to the Ga atom. In it Ga2 is bonded to N6, N23, N22 and C114; N6 is bonded to Ga2, Ga26, Ga27 and Mg113; Mg113 is bonded to N7, N6, C128, C127, C124, C126 and C125; C114 is bonded to H119, C118, C115 and Ga2; C115 is bonded to H120, C116, C114 and Ga3; C116 is bonded to H121, C117 and C115; C117 is bonded to H122, C116 and C118; C118 is bonded to H123, C117 and C114.", "eV": {"r²SCAN+rVV10": -2.46, "HSE06-D3(BJ)": -2.77, "rev-vdW-DF2": -2.23, "RPBE": -0.51, "ωB97M-V": -2.51}, "agreement": "The slab's 4 methods with dispersion agree on the sign, and span 0.54 eV, or 22% of r²SCAN+rVV10's value. RPBE, without dispersion, has the same sign as r²SCAN+rVV10."}], "states": {"about": "All of these are r²SCAN+rVV10's, unless a key names another method. An atom's number is its place in the cell, and a bonded neighbour is any atom within about 1.3 times the sum of the covalent radii, which at a saddle can be a mere contact. Energies count from the surface before the step, with any arriving gas far away. A slab's gap and edges are those of the whole thin slab at its k-points, surface states and underside included, so they aren't the material's own. Those points omit Γ, so they can overstate even the slab's gap, and serve only to compare states. Where a molecule has no bound empty level, its LUMO is a state of its box. The dipole is the whole cell's, and is positive where its positive end is on top.", "in_order": [{"state": "the surface before the step", "is": "a minimum", "bonded_neighbours_Å": {"Ga2": "N6 1.81, N22 1.90, N23 1.90", "N6": "Ga2 1.81, Ga26 1.88, Ga27 1.88"}, "bader_charges_e": {"Ga2": 1.55, "N6": -1.59}, "gap_eV": {"r²SCAN+rVV10": 2.66, "HSE06-D3(BJ)": 3.49}, "band_edges_from_the_vacuum_eV": {"r²SCAN+rVV10": {"highest_filled": -5.93, "lowest_empty": -3.26}, "HSE06-D3(BJ)": {"highest_filled": -6.32, "lowest_empty": -2.84}}, "dipole_e_Å": 0.14}, {"state": "the arriving gas", "is": "a molecule of MgC₁₀H₁₀", "lengths_Å": {"Mg113–C114": 2.32, "Mg113–C115": 2.32, "Mg113–C116": 2.32, "Mg113–C117": 2.32, "Mg113–C118": 2.32}, "bonded_neighbours_Å": {"Mg113": "10 C at 2.32 to 2.32", "C114": "H119 1.08, C118 1.42, C115 1.42, Mg113 2.32", "C115": "H120 1.08, C116 1.42, C114 1.42, Mg113 2.32", "C116": "H121 1.08, C115 1.42, C117 1.42, Mg113 2.32", "C117": "H122 1.08, C118 1.42, C116 1.42, Mg113 2.32", "C118": "H123 1.08, C114 1.42, C117 1.42, Mg113 2.32"}, "bader_charges_e": {"Mg113": 1.71, "C114": -0.2, "C115": -0.2, "C116": -0.2, "C117": -0.2, "C118": -0.2}, "homo_lumo_gap_eV": {"r²SCAN+rVV10": 5.24, "HSE06-D3(BJ)": 5.37}}, {"state": "the path's start", "is": "a minimum", "energy_eV": -3.07, "lengths_Å": {"Mg113–N6": 2.09, "C114–Ga2": 2.19, "Mg113–C114": 3.04, "Mg113–C115": 2.78, "Mg113–C116": 2.43, "Mg113–C117": 2.51, "Mg113–C118": 2.91}, "bonded_neighbours_Å": {"Ga2": "N6 1.90, N23 1.92, N22 1.93, C114 2.19", "N6": "Ga2 1.90, Ga26 1.93, Ga27 1.94, Mg113 2.09", "Mg113": "N6 2.09, N5 2.15, C126 2.33, C116 2.43, C127 2.46, C117 2.51", "C114": "H119 1.10, C118 1.43, C115 1.44, Ga2 2.19", "C115": "H120 1.09, C116 1.39, C114 1.44", "C116": "H121 1.08, C115 1.39, C117 1.43, Mg113 2.43", "C117": "H122 1.08, C118 1.39, C116 1.43, Mg113 2.51", "C118": "H123 1.08, C117 1.39, C114 1.43"}, "bader_charges_e": {"Ga2": 1.59, "N6": -1.77, "Mg113": 1.71, "C114": -0.33, "C115": -0.18, "C116": -0.21, "C117": -0.17, "C118": -0.07, "sum over the atoms from the gas": 0.48}, "gap_eV": {"r²SCAN+rVV10": 2.36, "HSE06-D3(BJ)": 3.22}, "dipole_e_Å": 0.67, "other_bonds_since_the_reactants": "N5–Mg113 and Ga10–C128 formed, and Mg113–C124, Mg113–C125 and Mg113–C128 parted"}, {"state": "the path's end", "is": "no minimum, but the point to which the atoms were dragged", "energy_eV": -2.89, "lengths_Å": {"Mg113–N6": 2.08, "C114–Ga2": 2.14, "Mg113–C114": 3.42, "Mg113–C115": 3.1, "Mg113–C116": 2.76, "Mg113–C117": 2.92, "Mg113–C118": 3.33}, "other_bonds_since_the_reactants": "N5–Mg113 and Ga10–C128 formed, and Mg113–C124, Mg113–C125 and Mg113–C128 parted"}]}, "structures": {"about": "Positions in Å of the reacting groups and the atoms that hold them, with the vacuum along +z. The slab is periodic in its plane, so two bonded atoms may be printed a cell apart. The minima and saddles are r²SCAN+rVV10's.", "the path's start": "Ga2 4.74 2.59 13.82; N5 1.69 4.50 13.97; N6 4.66 4.48 13.94; Ga10 4.73 7.87 13.88; N22 3.19 1.91 12.89; N23 6.34 1.92 13.00; Ga26 3.19 5.16 12.89; Ga27 6.30 5.12 13.14; Mg113 3.24 4.54 15.47; C114 4.37 1.74 15.81; C115 2.94 1.83 16.03; C116 2.71 2.77 17.04; C117 3.98 3.25 17.49; C118 4.98 2.61 16.77; H119 4.81 0.82 15.40; H120 2.21 1.16 15.58; H121 1.75 3.02 17.45; H122 4.13 3.96 18.29; H123 6.04 2.77 16.88; C124 3.21 8.39 16.07; C125 2.19 7.53 16.46; C126 2.81 6.32 16.92; C127 4.19 6.43 16.73; C128 4.46 7.70 16.13; H129 3.08 9.41 15.73; H130 1.15 7.79 16.58; H131 2.29 5.53 17.45; H132 4.95 5.72 17.02; H133 5.42 8.21 16.22"}, "notes_on_the_results": {"doubts": ["The path's start is a minimum at -3.07 eV in r²SCAN+rVV10, in which Mg113–C114, Mg113–C115 and Mg113–C118 parted already. No saddle was located for that, and the path covers only the way on from there.", "In the path's start the molecule comes within 2.3 Å of its periodic image, so the values are those of a crowded layer.", "The path starts where Mg113–C124, Mg113–C125 and Mg113–C128 parted already. No path up to there was converged, so a higher saddle may come first."]}, "run_times": ["relaxations with the learned potential PET-MAD and D3(BJ) (112 atoms): 22 s on 8 vCPUs (Intel Xeon).", "search for the step's paths with the learned potential PET-MAD and D3(BJ) (133 atoms): 12,517 s on 16 vCPUs (AMD EPYC).", "r²SCAN+rVV10 relaxation in our DFT code, with the learned potential PET-MAD choosing the steps, 8 runs (112 to 133 atoms): 55 to 902 s each on 16 vCPUs (AMD EPYC, AMD EPYC 9755, Intel Xeon, Intel Xeon 6975P-C).", "r²SCAN+rVV10 single point in our DFT code, with a search for lower electronic states, 10 runs (112 to 133 atoms): 89 to 669 s each on 16 vCPUs (AMD EPYC, AMD EPYC 9755, Intel Xeon).", "r²SCAN+rVV10 relaxation of a molecule in our DFT code, with the learned potential PET-MAD choosing the steps (21 atoms): 46 s on 8 vCPUs (AMD EPYC).", "r²SCAN+rVV10 single point of a molecule in our DFT code, with a search for lower electronic states (21 atoms): 45 s on 8 vCPUs (AMD EPYC).", "r²SCAN+rVV10 search for saddles and their ends in our DFT code, with the learned potential PET-MAD choosing the steps (133 atoms): 4,095 s on 16 vCPUs (AMD EPYC).", "search for the lowest product with the learned potential PET-MAD and D3(BJ) (133 atoms): 637 s on 16 vCPUs (AMD EPYC).", "rev-vdW-DF2 single point in our DFT code, with a search for lower electronic states, 3 runs (112 to 133 atoms): 70 to 180 s each on 16 vCPUs (AMD EPYC, AMD EPYC 9755).", "RPBE single point in our DFT code, with a search for lower electronic states, 3 runs (112 to 133 atoms): 53 to 178 s each on 16 vCPUs (AMD EPYC, AMD EPYC 9755).", "HSE06-D3(BJ) single point in our DFT code, with a search for lower electronic states (133 atoms): 30 s on one H100.", "ωB97M-V single point in our DFT code, with a search for lower electronic states (133 atoms): 68 s on one H100.", "rev-vdW-DF2 single point of a molecule in our DFT code, with a search for lower electronic states (21 atoms): 21 s on 8 vCPUs (AMD EPYC).", "RPBE single point of a molecule in our DFT code, with a search for lower electronic states (21 atoms): 12 s on 8 vCPUs (AMD EPYC).", "HSE06-D3(BJ) single point of a molecule in our DFT code, with a search for lower electronic states (21 atoms): 11 s on one H200.", "ωB97M-V single point of a molecule in our DFT code, with a search for lower electronic states (21 atoms): 17 s on one H200.", "HSE06-D3(BJ) single point in our DFT code, with a search for lower electronic states, 2 runs (112 to 133 atoms): 25 to 26 s each on one H200.", "ωB97M-V single point in our DFT code, with a search for lower electronic states, 2 runs (112 to 133 atoms): 59 to 66 s each on one H200.", "r²SCAN+rVV10 force constants by finite differences in our DFT code (21 atoms): 207 s on 8 vCPUs (AMD EPYC).", "r²SCAN+rVV10 force constants by finite differences in our DFT code, 2 runs (112 to 133 atoms): 382 to 2,172 s each on 16 vCPUs (AMD EPYC)."]}